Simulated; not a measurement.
{"formula": "Mg2NiP", "space_group": "Amm2", "property": "relaxed structure and formation energy", "method": {"name": "r²SCAN", "program": "dft", "known_error": "On compounds other than oxides and halides in our tests, it missed measured formation enthalpies by 0.06 eV per atom and volumes by 1.6% on average. Its competing phases and elements may have used any of our builds. Put on one zero, their energies agreed within 0.13 meV per atom in nine of ten, but about one magnetic run in fifty ended in another state."}, "notes": ["A learned potential took the relaxation's first steps, and DFT finished it. No distortion of lower symmetry was looked for, except any that an order of spins or orbitals brings, so the crystal may be unstable against one.", "The hull is built from a list of measured and predicted phases of these elements, in the same method. Most of those were relaxed by a learned potential and then loosely by DFT, which in a few left the potential's cell as it was.", "In our tests the cohesive energies of 22 transition metals missed by 0.4 eV per atom on average, and a compound carries its elements' errors in proportion.", "The states at the Fermi level are averaged over about 0.1 eV.", "A label such as Mg1 counts that element's sites, in the structure's order.", "The formation energy is relative to hcp Mg, ferromagnetic fcc Ni and black P (measured enthalpies usually start from red P or else from white P, which lies higher).", "Our list of phases has no other structure of this formula, so none was compared."], "structure": {"cell": {"a": 3.543, "b": 3.85, "c": 9.463}, "sites": [["Mg", "2a", 0, 0, 0], ["Mg", "2b", 0.5, 0, 0.2947], ["Ni", "2a", 0, 0, 0.7106], ["P", "2b", 0.5, 0, 0.5798]], "relaxed_in": "r²SCAN", "before_relaxation": {"source": "a calculated one from the Alexandria database", "space_group": "Amm2", "cell": {"a": 3.632, "b": 3.827, "c": 9.462}, "sites": [["Mg", "2a", 0, 0, 0], ["Mg", "2b", 0.5, 0, 0.2957], ["Ni", "2a", 0, 0, 0.7112], ["P", "2b", 0.5, 0, 0.5816]]}}, "values": {"formation_energy_eV_per_atom": -0.463, "energy_above_hull_meV_per_atom": 125, "cohesive_energy_eV_per_atom": 3.33, "band_gap_eV": 0.0, "states_at_fermi_level_per_eV_per_atom": 0.4, "unenhanced_sommerfeld_coefficient_mJ_per_K2_per_mol_of_atoms": 0.94, "density_g_per_cm3": 3.56, "volume_Å3_per_atom": 16.13, "magnetic_order": "none", "dimensions_of_bonding": 3, "is_polar": true, "nearest_neighbours_Å": {"Ni–P": 2.16, "Mg–P": 2.7}, "neighbours": {"Mg1": "4 P at 2.72 Å and 3 Ni (1 at 2.74 and 2 at 2.77 Å) [MgP₄, all to one side, with angles of 81, 90 and 148°]", "Mg2": "3 P (1 at 2.70 and 2 at 2.80 Å) and 4 Ni at 2.73 Å", "Ni": "2 P at 2.16 Å (110° apart) and 7 Mg (4 at 2.73, 1 at 2.74 and 2 at 2.77 Å)", "P": "2 Ni at 2.16 Å (110° apart) and 7 Mg (1 at 2.70, 4 at 2.72 and 2 at 2.80 Å)"}, "shortest_distances_of_other_pairs_Å": {"Mg–Mg": 3.26, "Ni–Ni": 3.54}, "lowest_mixture_of_other_formulas": [{"formula": "Mg3P2", "space_group": "Ia-3", "share_of_atoms": 0.455, "formation_energy_eV_per_atom": -0.824, "structure_is_from": "the Materials Project"}, {"formula": "Mg2Ni3P", "space_group": "R-3m", "share_of_atoms": 0.409, "formation_energy_eV_per_atom": -0.482, "structure_is_from": "the Materials Project"}, {"formula": "Mg2Ni", "space_group": "P6_222", "share_of_atoms": 0.136, "formation_energy_eV_per_atom": -0.123, "structure_is_from": "the Materials Project"}], "energy_above_that_mixture_meV_per_atom": 125}, "notes_on_the_results": {"notes": ["Through its 4 P, Mg1 shares edges with 6 Mg, and corners with 12 Mg (Mg–P–Mg 74 to 148°). Through its 3 P, Mg2 shares edges with 2 Mg, and corners with 14 Mg (Mg–P–Mg 74 to 137°). That count leaves out Ni.", "No lower state came from starting with parallel or opposed spins."]}, "run_times": {"relaxation_and_ground_state": ["The learned potential PET-OMat, first guess at the structure, which DFT may not use (4 atoms): 8 s on 4 vCPUs (AMD EPYC).", "r²SCAN single point, 12 runs: from 5 s (4 atoms, 480 k-points, light settings) to 34 s (8 atoms, 240 k-points, spin-polarised, light settings) on 4 vCPUs, summing to 2.9 min.", "r²SCAN relaxation (4 atoms, 576 k-points, 6 steps): 11 s on 4 vCPUs (AMD EPYC).", "r²SCAN relaxation (4 atoms, 3,234 k-points, 5 steps): 15 s on 16 vCPUs (AMD EPYC).", "r²SCAN single point with band energies (4 atoms, 720 k-points, bands at 550 k-points): 12 s on 4 vCPUs (AMD EPYC).", "Together these used 18 vCPU-minutes."]}}